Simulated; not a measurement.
{"formula": "AuSn2Sb", "space_group": "R3m", "property": "plasma frequency and Fermi velocity", "method": {"name": "r²SCAN+rVV10", "program": "The DFT code and BoltzTraP2 26.3.1", "known_error": "In our tests on 28 metals, its plasma frequencies missed the measured ones by 13% in the median and were mostly too high, most of all in the magnets Fe and FeSn, at 1.7 and 2.6 times the measured."}, "notes": ["BoltzTraP2 interpolated the bands from 512 irreducible k-points. The sums over the Fermi surface are at 300 K, without spin–orbit coupling. The plasma frequency is Drude's, unscreened. All electrons are taken to have one mean free path λ, which isn't calculated. Correlations that make electrons heavier are left out."], "caution": "The crystal's structure or ground state is in some doubt; see the notes after the results.", "values": {"plasma_frequency_eV": 7.14, "rms_fermi_velocity_1e5_m_per_s": 10.5, "resistivity_times_mean_free_path_1e-16_ohm_m2": 10.8, "lowest_plasma_frequency_eV": 6.1, "highest_plasma_frequency_eV": 8.86, "resistivity_times_mean_free_path_along_best_axis_1e-16_ohm_m2": 7.09, "resistivity_times_mean_free_path_along_worst_axis_1e-16_ohm_m2": 14.6}, "structure": {"cell": {"a": 4.169, "c": 20.653}, "sites": [["Au", "3a", 0, 0, 0], ["Sn", "3a", 0, 0, 0.4039], ["Sn", "3a", 0, 0, 0.5907], ["Sb", "3a", 0, 0, 0.8339]], "relaxed_in": "r²SCAN+rVV10", "starting_structure": "a calculated one from the Alexandria database"}, "ground_state": {"method": "r²SCAN+rVV10", "program": "dft", "energy_above_hull_meV_per_atom": 99, "magnetic_order": "none"}, "notes_on_the_results": {"notes": ["The plasma frequency is 6.10 eV in the ab plane and 8.86 along c, with a root mean square of 7.14. On their own k-mesh, these sums have 0.46 states per eV and atom at the Fermi level.", "The resistivity times λ is 14.6 × 10⁻¹⁶ Ω m² in the ab plane and 7.09 along c, with a harmonic mean of 10.8.", "The remaining notes are on the crystal's structure and ground state.", "Another structure of this formula, one from Alexandria in space group R-3m, lies 59 meV per atom below the crystal."]}, "run_times": {"this_property": ["r²SCAN+rVV10 single point with band energies, 2 runs (4 atoms, 500 k-points): 14 s (bands at 213 k-points) and 28 s (bands at 98 k-points) on 4 vCPUs (Intel Xeon).", "r²SCAN+rVV10 single point with band energies, 3 runs (4 atoms, 500 k-points): from 13 s (bands at 512 k-points) to 15 s (bands at 320 k-points) on 16 vCPUs (Intel Xeon), summing to 41 s.", "BoltzTraP2, band interpolation and Boltzmann transport, 3 runs (4 atoms, 6 bands): from 11 s (98 irreducible k-points) to 13 s (512 irreducible k-points) on 4 vCPUs (Intel Xeon), summing to 35 s.", "Together these used 16 vCPU-minutes."]}}